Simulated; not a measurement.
{"material": "amorphous SiO₂/largely crystalline HfO₂ with an oxide layer of 50% Ba and 50% Nd", "family": "dipole layers between amorphous silica and largely crystalline hafnia", "design": {"dopant": "Ba", "codopant": "Nd", "share": 50}, "added_cations_1e14_per_cm2": {"Ba": 3.63, "Nd": 3.63}, "method": "Learned potentials made this structure. NEP89 quenched the two films, and PET-MAD relaxed them, and then, with every mass set to 25 u, melted the middle of the stack at 5000 K, held it at 3200 K for 4.5 ps, cooled it to 1400 K in 9 ps and then to 100 K, and relaxed it. r²SCAN in our DFT code at 500 eV (PAW, Γ point, dipole correction) then relaxed it for up to 12 steps, towards 0.12 eV/Å. Atoms tagged 0 stayed where the potentials put them, and those tagged 2 moved as one body. The undoped stacks' and crystalline oxides' values were calculated beforehand in our DFT code, with the same PAW files. A threshold shift is the vacuum step of a blank, which is the same stack with a layer of HfO₂, less this stack's. The learned potential is poor for open 4f shells, so it melted La in place of Nd, and only the DFT relaxation tells the two apart. There Nd is trivalent, with its 4f electrons held in the core, so their levels are left out of the gap.", "check_against_measurements": "This method missed its check: for six elements, differences between mean shifts were 0.32 V off, where 0.25 was allowed and predicting no change gives 0.44. That supports a large change's direction, and not its size. The other quantities are unchecked. No measured shift was compared for Ba. No measured shift was compared for Nd.", "limits": "There is no silicon channel, gate metal or fixed charge, and the layer was put at the interface by hand. The potentials have no explicit long-range electrostatics. PET-MAD's energies favour large dipoles more than r²SCAN's do, so it probably exaggerates differences between layers. The slab's free faces can set its gap. The melt's height is fixed by an assumed volume for each oxide, which the added thickness mostly repeats.", "note": "This is one small glass. Its step scatters from glass to glass by 0.6 to 1.2 V, depending on the layer, so only the mean of many is a prediction. A state's shares are as our DFT code divides it among the atoms, and another division would give other shares.", "caution": "Some of these results are doubtful; see the notes after them.", "zero_of_the_shifts": "The blank only adds HfO₂ to HfO₂, which should shift nothing, yet its vacuum step lies 0.26 ± 0.05 V from that of the stack with no layer, for an unknown cause. So the zero of these shifts is unsure by about that much, and those from the blank were mostly more negative than the measured ones.", "threshold_shift_of_all_cells_V": {"mean": -1.04, "standard_error": 0.076, "cells": 128, "mean_from_the_stack_with_no_layer": -0.775}, "r2SCAN": {"vacuum_step_hafnia_less_silica_eV": 0.168, "slab_gap_eV": 3.804, "highest_filled_state_shares": {"Si": 0.0, "O": 0.95, "Hf": 0.05, "Nd": 0.0, "Ba": 0.0}, "lowest_empty_state_shares": {"Si": 0.14, "O": 0.64, "Hf": 0.07, "Nd": 0.06, "Ba": 0.08}, "threshold_shift_V": -2.085, "largest_force_left_eV_per_angstrom": 0.049, "dopants": {"Ba": {"effective_coordination_number": 6.49, "oxygen_bond_angstrom": 2.787, "share_of_its_oxygens_on_Si": 0.32, "share_of_its_oxygens_on_Hf": 0.72}, "Nd": {"effective_coordination_number": 5.56, "oxygen_bond_angstrom": 2.371, "share_of_its_oxygens_on_Si": 0.4, "share_of_its_oxygens_on_Hf": 0.6}}, "Si_O_Si_bridges": 45, "oxygens_on_one_Si": 7, "O_O_bonds": 0}, "structure_from_the_learned_potentials": {"cell_angstrom": [10.5, 10.5, 29.0], "elements": "Si Si O O Si O Si O O O O O Si O O O Si O O O O Si O O Si O O O O O Si O O O O O O Si O O Si O O O Si O O O O O O Si O Si O O O Si O Si Si O Si Si Si Si Si O Si O Si O O O O Hf O Hf O O Hf O O Hf Hf Hf O Hf Hf O Hf O O O O O O O O Hf Hf O O O Hf Hf O Hf O O O O O Hf O O Hf Hf O O O Hf O O O O O Hf O O O Hf Hf O O O O Hf Hf Hf O O O O Nd O Nd O Ba O O O O Nd Ba O Nd Ba O Ba O O", "tags": "111011001010100101001111001110011000111011100111001000000111101000000110222122221111121121111222212122212212221121122211112111211122212211212121111111111111111111", "positions_angstrom": [[9.55, 8.012, 11.525], [9.179, 3.69, 11.398], [9.356, 7.512, 9.933], [8.092, 8.083, 7.578], [0.09, 2.481, 8.896], [10.04, 9.578, 11.325], [3.524, 4.917, 7.604], [3.116, 3.634, 6.659], [1.838, 9.658, 10.054], [4.098, 6.416, 5.112], [3.972, 3.283, 11.135], [0.769, 2.7, 5.683], [0.583, 0.065, 10.64], [2.774, 8.664, 6.082], [2.64, 6.227, 7.245], [7.549, 1.375, 9.616], [5.498, 5.743, 5.744], [10.247, 3.484, 10.164], [1.29, 6.825, 5.156], [4.812, 10.078, 5.676], [4.238, 8.512, 10.22], [4.308, 4.686, 10.377], [9.516, 4.41, 12.777], [3.892, 0.538, 10.674], [6.309, 0.128, 5.87], [5.06, 5.32, 7.251], [6.496, 6.948, 10.181], [4.284, 6.065, 11.26], [3.256, 4.718, 9.168], [6.863, 2.955, 7.313], [2.055, 2.389, 6.639], [5.145, 2.038, 9.048], [5.662, 8.052, 12.426], [10.346, 6.828, 7.497], [1.585, 2.335, 8.197], [8.13, 5.674, 8.591], [1.235, 1.016, 11.771], [7.444, 1.225, 11.256], [5.979, 1.888, 11.635], [6.619, 6.899, 5.688], [1.488, 1.945, 13.098], [10.386, 0.97, 9.484], [8.165, 7.95, 12.412], [3.594, 10.123, 8.111], [2.75, 7.057, 5.851], [7.932, 4.706, 10.982], [5.791, 4.547, 9.726], [7.468, 10.299, 11.974], [6.418, 1.572, 5.111], [9.166, 7.465, 5.256], [8.595, 2.212, 11.81], [3.431, 10.082, 6.505], [10.021, 4.987, 5.746], [7.791, 7.989, 5.971], [2.642, 0.963, 6.141], [6.151, 4.342, 5.137], [6.517, 0.387, 7.455], [5.197, 7.433, 11.013], [0.239, 7.208, 12.259], [3.406, 9.821, 9.678], [4.717, 1.936, 10.606], [9.66, 3.036, 7.666], [7.108, 5.476, 9.815], [9.029, 7.041, 8.417], [10.364, 6.546, 5.886], [6.956, 3.012, 5.68], [6.589, 1.735, 8.341], [8.534, 3.008, 5.284], [9.867, 3.431, 6.091], [1.554, 3.499, 12.811], [6.861, 9.17, 13.106], [7.341, 9.453, 5.418], [6.043, 7.423, 23.883], [8.435, 9.172, 21.876], [3.235, 0.422, 23.831], [7.961, 7.686, 16.373], [5.714, 2.172, 22.072], [9.852, 0.418, 22.361], [6.042, 0.423, 23.883], [3.185, 9.173, 21.874], [4.505, 6.015, 15.587], [3.11, 2.751, 16.282], [0.573, 5.714, 17.754], [1.707, 1.39, 15.886], [2.087, 4.361, 17.019], [7.186, 9.172, 23.461], [0.486, 3.76, 15.928], [10.398, 2.348, 19.124], [4.601, 7.422, 22.356], [0.554, 1.337, 17.5], [2.891, 8.86, 19.788], [9.92, 0.628, 20.128], [6.464, 8.539, 17.438], [5.714, 5.672, 22.071], [3.185, 2.173, 21.874], [0.793, 0.419, 23.887], [3.185, 5.675, 21.874], [9.29, 8.904, 17.433], [8.483, 3.923, 23.835], [8.095, 5.958, 19.74], [1.938, 5.669, 23.461], [6.042, 3.923, 23.885], [0.463, 9.171, 22.073], [6.481, 6.477, 15.649], [7.188, 5.671, 23.462], [1.938, 2.17, 23.461], [8.924, 2.99, 17.947], [7.187, 2.171, 23.462], [0.793, 3.92, 23.889], [3.233, 3.922, 23.829], [6.378, 5.192, 19.288], [4.77, 7.547, 20.262], [8.434, 2.173, 21.877], [4.432, 5.628, 19.499], [3.963, 8.981, 18.16], [3.234, 7.422, 23.832], [9.85, 7.42, 22.362], [4.602, 3.923, 22.357], [4.658, 0.008, 20.153], [9.743, 4.252, 20.171], [9.287, 6.287, 15.245], [0.847, 5.613, 19.72], [0.462, 5.67, 22.075], [1.075, 9.206, 19.185], [3.981, 5.344, 17.531], [9.977, 7.157, 20.147], [0.462, 2.17, 22.076], [5.974, 9.086, 19.356], [4.374, 3.888, 20.275], [2.427, 5.612, 15.468], [0.794, 7.42, 23.886], [1.939, 9.169, 23.46], [9.85, 3.92, 22.362], [2.92, 1.45, 13.749], [8.484, 7.422, 23.836], [8.484, 0.421, 23.834], [7.515, 10.371, 19.204], [9.287, 9.26, 19.427], [4.602, 0.424, 22.358], [9.251, 4.604, 16.586], [5.713, 9.173, 22.071], [1.523, 3.696, 19.001], [8.434, 5.674, 21.876], [2.466, 6.785, 19.517], [7.489, 5.477, 13.765], [5.588, 10.184, 13.693], [4.986, 9.677, 16.054], [7.509, 8.908, 14.674], [8.53, 1.162, 15.921], [2.545, 10.159, 15.786], [7.992, 3.79, 15.306], [0.451, 1.433, 14.287], [7.57, 7.847, 19.818], [4.974, 2.375, 14.464], [3.119, 9.36, 13.107], [5.121, 4.692, 14.224], [0.851, 5.445, 13.676], [6.21, 2.25, 19.306], [5.919, 1.365, 16.19], [1.376, 8.108, 16.848], [3.94, 7.783, 15.017], [8.432, 6.1, 17.748]]}, "structure_after_r2SCAN": {"cell_angstrom": [10.5, 10.5, 29.0], "elements": "Si Si O O Si O Si O O O O O Si O O O Si O O O O Si O O Si O O O O O Si O O O O O O Si O O Si O O O Si O O O O O O Si O Si O O O Si O Si Si O Si Si Si Si Si O Si O Si O O O O Hf O Hf O O Hf O O Hf Hf Hf O Hf Hf O Hf O O O O O O O O Hf Hf O O O Hf Hf O Hf O O O O O Hf O O Hf Hf O O O Hf O O O O O Hf O O O Hf Hf O O O O Hf Hf Hf O O O O Nd O Nd O Ba O O O O Nd Ba O Nd Ba O Ba O O", "tags": "111011001010100101001111001110011000111011100111001000000111101000000110222122221111121121111222212122212212221121122211112111211122212211212121111111111111111111", "positions_angstrom": [[9.673, 8.03, 11.469], [9.24, 3.666, 11.366], [9.422, 7.541, 9.892], [8.092, 8.083, 7.578], [0.088, 2.435, 8.868], [10.13, 9.608, 11.323], [3.524, 4.917, 7.604], [3.116, 3.634, 6.659], [1.868, 9.609, 9.994], [4.098, 6.416, 5.112], [4.013, 3.248, 11.102], [0.769, 2.7, 5.683], [0.643, 0.06, 10.553], [2.774, 8.664, 6.082], [2.64, 6.227, 7.245], [7.626, 1.474, 9.551], [5.498, 5.743, 5.744], [10.265, 3.432, 10.12], [1.29, 6.825, 5.156], [4.812, 10.078, 5.676], [4.274, 8.458, 10.156], [4.334, 4.662, 10.372], [9.675, 4.418, 12.677], [3.961, 0.476, 10.653], [6.309, 0.128, 5.87], [5.06, 5.32, 7.251], [6.525, 6.911, 10.137], [4.324, 6.049, 11.242], [3.274, 4.715, 9.166], [6.863, 2.955, 7.313], [2.055, 2.389, 6.639], [5.146, 2.001, 9.033], [5.771, 8.075, 12.335], [10.346, 6.828, 7.497], [1.585, 2.335, 8.197], [8.13, 5.674, 8.591], [1.354, 1.109, 11.538], [7.508, 1.237, 11.17], [6.043, 1.881, 11.58], [6.619, 6.899, 5.688], [1.697, 2.064, 12.825], [10.378, 0.898, 9.38], [8.277, 7.922, 12.323], [3.594, 10.123, 8.111], [2.75, 7.057, 5.851], [7.964, 4.674, 10.975], [5.812, 4.506, 9.709], [7.55, 10.238, 11.688], [6.418, 1.572, 5.111], [9.166, 7.465, 5.256], [8.632, 2.203, 11.811], [3.431, 10.082, 6.505], [10.021, 4.987, 5.746], [7.791, 7.989, 5.971], [2.642, 0.963, 6.141], [6.151, 4.342, 5.137], [6.517, 0.387, 7.455], [5.243, 7.41, 10.976], [0.392, 7.241, 12.149], [3.438, 9.773, 9.662], [4.743, 1.895, 10.596], [9.66, 3.036, 7.666], [7.124, 5.434, 9.811], [9.029, 7.041, 8.417], [10.364, 6.546, 5.886], [6.956, 3.012, 5.68], [6.589, 1.735, 8.341], [8.534, 3.008, 5.284], [9.867, 3.431, 6.091], [1.688, 3.603, 12.49], [6.991, 9.224, 12.926], [7.341, 9.453, 5.418], [6.582, 7.676, 23.489], [8.975, 9.425, 21.482], [3.775, 0.675, 23.437], [8.377, 7.838, 16.078], [6.253, 2.426, 21.678], [10.392, 0.672, 21.967], [6.582, 0.676, 23.49], [3.725, 9.426, 21.48], [4.867, 6.149, 15.245], [3.502, 2.942, 15.891], [1.01, 5.916, 17.378], [2.098, 1.558, 15.583], [2.472, 4.545, 16.654], [7.726, 9.425, 23.067], [0.847, 3.945, 15.571], [10.886, 2.578, 18.86], [5.14, 7.676, 21.963], [1.034, 1.592, 17.232], [3.357, 9.113, 19.42], [10.436, 0.826, 19.779], [6.932, 8.722, 17.15], [6.253, 5.925, 21.677], [3.724, 2.427, 21.48], [1.333, 0.672, 23.493], [3.724, 5.929, 21.48], [9.746, 9.088, 17.036], [9.023, 4.176, 23.441], [8.521, 6.214, 19.416], [2.478, 5.923, 23.068], [6.582, 4.177, 23.491], [1.003, 9.424, 21.68], [6.816, 6.67, 15.373], [7.727, 5.925, 23.068], [2.478, 2.423, 23.067], [9.376, 3.171, 17.697], [7.727, 2.424, 23.068], [1.332, 4.174, 23.495], [3.773, 4.175, 23.436], [6.81, 5.499, 18.88], [5.24, 7.79, 19.877], [8.974, 2.426, 21.483], [4.862, 5.869, 19.131], [4.437, 9.268, 17.83], [3.774, 7.676, 23.439], [10.39, 7.673, 21.968], [5.141, 4.176, 21.963], [5.199, 0.299, 19.794], [10.249, 4.488, 19.81], [9.63, 6.402, 14.931], [1.314, 5.852, 19.342], [1.002, 5.923, 21.681], [1.542, 9.426, 18.78], [4.347, 5.532, 17.162], [10.463, 7.401, 19.753], [1.002, 2.424, 21.682], [6.474, 9.352, 19.037], [4.885, 4.128, 19.886], [2.795, 5.747, 15.046], [1.334, 7.673, 23.492], [2.479, 9.422, 23.066], [10.39, 4.173, 21.968], [3.174, 1.625, 13.405], [9.023, 7.676, 23.442], [9.024, 0.674, 23.44], [8.037, 10.61, 18.778], [9.792, 9.477, 19.05], [5.142, 0.677, 21.964], [9.621, 4.742, 16.323], [6.252, 9.426, 21.677], [2.024, 3.944, 18.649], [8.974, 5.927, 21.482], [2.917, 7.044, 19.116], [7.784, 5.562, 13.58], [5.741, 10.283, 13.447], [5.447, 9.786, 15.777], [7.716, 9.129, 14.457], [8.865, 1.278, 15.749], [3.015, 10.375, 15.496], [8.305, 3.925, 15.151], [0.74, 1.51, 14.06], [8.054, 8.096, 19.501], [5.231, 2.474, 14.22], [3.293, 9.474, 13.02], [5.536, 4.765, 13.923], [1.038, 5.481, 13.496], [6.667, 2.494, 18.895], [6.268, 1.478, 15.901], [1.862, 8.26, 16.5], [4.272, 7.95, 14.84], [8.874, 6.303, 17.433]]}, "notes_on_the_results": {"known_limit": "Where our DFT code holds a lanthanide's 4f shell in the core, it uses pslibrary's PAW files with an added f projector. That projector was set by agreement with VASP, so a repeat in VASP isn't wholly independent. "}, "run_times": ["melt and quench of 2 cells with the learned potential PET-MAD, 64 runs (162 atoms): 2,136 to 4,537 s each on 4 vCPUs (AMD EPYC, Intel Xeon).", "r²SCAN relaxation in our DFT code, 128 runs (162 atoms): 134 to 1,223 s each on 16 vCPUs (AMD EPYC, Intel Xeon).", "HSE06 single point in our DFT code, 4 runs (162 atoms): 414 to 756 s each on 16 vCPUs (AMD EPYC, Intel Xeon)."]}